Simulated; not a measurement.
{"formula": "Sr2AlNbO6", "space_group": "Fm-3m", "property": "spin–orbit splittings at the band edges", "method": {"name": "r²SCAN with spin–orbit coupling", "program": "dft", "known_error": "In our tests on 11 semiconductors with no atom heavier than tellurium, r²SCAN's split-off energies were typically 5% under the measured ones (in Carrier and Wei, arXiv:cond-mat/0403409), while its gaps are usually too narrow, and its spin splittings have had only one test against measurement (Sakano et al., arXiv:1205.3005)."}, "notes": ["The bands, and so the gap, were made self-consistent with spin–orbit coupling, with no atom moved.", "The crystal has an inversion, which with time reversal keeps every level twofold, so no band's spins are split.", "The remaining notes are on the crystal's structure and ground state.", "In a wide-gap oxide of Ti, V, Nb, Ta, Mo or W, the gap in r²SCAN is typically 0 to 15% below the measured edge of absorption, by our tests."], "values": {"r²SCAN_gap_without_the_coupling_eV": 3.5, "r²SCAN_gap_with_the_coupling_eV": 3.46, "valence_top_at": "Γ", "conduction_bottom_at": "Γ", "valence_spin_splitting_meV": 0, "valence_spin_splitting_coefficient_α_eV_Å": 0, "conduction_split_off_energy_eV": 0.1, "conduction_spin_splitting_meV": 0, "conduction_spin_splitting_coefficient_α_eV_Å": 0}, "structure": {"cell": {"a": 7.787}, "sites": [["Sr", "8c", 0.25, 0.25, 0.25], ["Al", "4a", 0, 0, 0], ["Nb", "4b", 0.5, 0.5, 0.5], ["O", "24e", 0.2455, 0, 0]], "relaxed_in": "r²SCAN", "starting_structure": "a calculated one from the Alexandria database"}, "ground_state": {"method": "r²SCAN", "program": "dft", "energy_above_hull_meV_per_atom": 0, "magnetic_order": "none"}, "notes_on_the_results": {"notes": ["Without the coupling, the valence edge at Γ has three levels within 1.0 meV. With it, the second pair of levels there lies under 1 meV lower than the first, and the third 18 meV lower. The closest fit to one threefold level has a split-off energy of 18 meV. That doesn't count as a value, since unrelated levels can fit so small an energy by chance.", "Without the coupling, the conduction edge at Γ has three levels within 1.0 meV. With it, the second pair of levels there lies under 1 meV higher than the first, and the third 101 meV higher. That fits one threefold level which the crystal field has split, with a split-off energy of 101 meV, though the levels' orbitals weren't examined.", "The remaining notes are on the crystal's structure and ground state.", "The crystal's relaxation began in space group I4/m with 10 atoms in the primitive cell, and ended within 0.03 Å of the higher symmetry of space group Fm-3m."]}, "run_times": {"this_property": ["r²SCAN+SOC single point with band energies (10 atoms, 4×4×4 k-mesh, with a search for the band edges over many further k-points): 8 s on 16 vCPUs (AMD EPYC)."]}}